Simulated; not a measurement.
{"step": "SiHCl3* → SiHCl2* + Cl*", "face": "C54-TiSi₂(111)", "about": "Part of a network of reactions for the thermal atomic layer deposition of TiSi2 on itself. The slab was cut from the crystal at rev-vdW-DF2's lattice (a = 4.805, b = 8.267, c = 8.541 Å), and is 6.9 Å thick, with its lowest 42% of atoms held and Si outermost. In rev-vdW-DF2 it had the lowest surface energy of 26 endings of 9 low-index faces that aren't polar, each in its smallest cell, at chemical potentials midway between those of the film's equilibria with its two neighbouring solids. In rev-vdW-DF2's tests of this slab with Cl, CO and an adatom, a finer k-mesh than the energies' moved an energy of adsorption by up to 0.01 eV (1.1%), a wider cell (where the site was the same) by 0.006 eV (0.5%), and more held layers by 0.04 eV (3.5%), where the percentages are of those energies' mean size. The film is taken to be this form of the crystal, though it may grow in another, or be amorphous.", "method": "Plane-wave PAW DFT in our DFT code. rev-vdW-DF2 made the structures and vibrations, from starts that learned potentials proposed, and r²SCAN+rVV10, optB88-vdW and RPBE are single points on those structures. optB88-vdW is close kin to rev-vdW-DF2, so their agreement shows little, and RPBE has no dispersion, so it binds large fragments too weakly. A star marks what is adsorbed. Each fragment is alone in its cell on a clean face, where a film that grows is crowded and rough. Energies are electronic, with no zero-point energy unless they say so. The slab is Ti24Si48, with its lowest 30 atoms held, in a cell of 1.36 nm² by 25 Å, with a dipole correction. Its k-mesh is 2×2 shifted for structures and 3×3 for energies, which are extrapolated from a Gaussian smearing of 0.2 eV. Each energy had a search for lower electronic states. rev-vdW-DF2's also tested for a magnet, and the other methods have spin only where it found one. Wavenumbers are with the slab held still, so by the reduced mass the stretch of a bond to one of its atoms is too low, by up to about half where that atom is much the lighter. Reactants and products are each at their lowest found, and apart, from runs that aren't among those timed here. For a metal complex that any cycle doses, a whole silane, H2, O2, O3 and N2O, that is only among the forms in which it lands from the gas. Free molecules and solids were relaxed in rev-vdW-DF2 too, in cells and meshes of their own, and each method has one cutoff for them and the slab. Atoms count as bonded within 1.22 times the sum of their covalent radii plus 0.1 Å, and hollows of different stacking aren't told apart.", "search": "The learned potential PET-MAD began 18 scans and 40 guesses with the bonds half made, and refined the lowest. Another learned potential climbed from 32 copies of the lowest tops. DFT tried 4 of the lowest paths, and a lower one may exist. Moves between sites and conformers are taken to be faster than the step. One calculator jumped between all these structures, which is the likely cause of any warning on its trajectory's energy.", "known_errors": ["Against 15 barriers of small molecules on Ru, Rh, Ir and NiAl, derived from measurements (three are those of functionals that match molecular beams, one of them RPBE), the mean absolute error was 0.41 eV (46% of the mean size) in rev-vdW-DF2, 0.50 (55%) in r²SCAN+rVV10, 0.35 (39%) in optB88-vdW and 0.16 (18%) in RPBE. On average rev-vdW-DF2 put the 7 from the gas 0.56 eV (77%) too low, the 5 splittings on the surface 0.29 eV (31%) too low and the 3 recombinations 0.28 eV (22%) too high. In rev-vdW-DF2, 29 differences between them of over 0.2 eV (0.87 on average) were 58% off, and 86% had the right sign. So rev-vdW-DF2 missed our pass mark (0.2 eV and 25%, with differences under 50% off and 85% right in sign). RPBE met it. Trends between faces are barely tested. No measured case had a halogen, a precursor or a large ligand, or was on Mo or a silicide.", "A random 162 steps were searched again on PET-MAD alone, about three times as hard and from another seed. In rev-vdW-DF2 its top was over 0.1 eV lower (about 14% of a typical barrier) in 24, and that much higher in 11. Only 10 of the lower ones were converged saddles that lead to the products, and those were at most 0.5 eV lower.", "As a test of the program alone, VASP made r²SCAN+rVV10 single points on the same structures for 1099 steps of smaller fragments without spin. Its barriers differed from our DFT code's by a mean 0.004 eV (0.6% of their mean size), and by at most 0.03."], "outcome": "The top is a saddle that was converged on DFT's forces, with a negative curvature along its mode. DFT relaxations from its two sides gave the structures before and after it. Those could stop at 0.05 eV/Å, so either may be a shelf and no true minimum.", "top_above_the_reactants_eV": {"r²SCAN+rVV10": 0.72, "optB88-vdW": 0.71, "RPBE": 0.99}, "top_above_the_free_molecule_eV": {"r²SCAN+rVV10": 0.35, "RPBE": 1.21, "signs": "agree"}, "reaction_energy_eV": {"rev-vdW-DF2": -0.53, "r²SCAN+rVV10": -0.43, "optB88-vdW": -0.42, "RPBE": -0.12, "range": "0.41 eV, 109% of their mean size (0.11 eV without RPBE)", "signs": "agree"}, "rates": {"about": "By transition-state theory, at kT/h over the highest in free energy of the top and the two sides, with no tunnelling, diffusion or count of equivalent paths. Where two fragments meet, a constant is per site, and is to be multiplied by both coverages. The adsorbate's atoms vibrate harmonically on a rigid slab, with imaginary modes and those under 50 cm⁻¹ raised to that, which understates the entropy of what is loosely bound.", "°C": [200, 300, 400], "forward": {"rev-vdW-DF2_zero_point_change_to_the_top_eV": -0.04, "rev-vdW-DF2_prefactor_over_the_top_at_300_°C_per_s": "8.0e+11", "log10_rate_constant_per_s": {"rev-vdW-DF2": [5.9, 6.9, 7.7], "r²SCAN+rVV10": [4.6, 5.9, 6.8], "optB88-vdW": [4.8, 6.1, 6.9], "RPBE": [1.7, 3.5, 4.8], "range": [4.2, 3.4, 2.9], "range_without_RPBE": [1.3, 1.0, 0.9]}}, "backward": {"rev-vdW-DF2_zero_point_change_to_the_top_eV": 0.0, "rev-vdW-DF2_prefactor_over_the_top_at_300_°C_per_s": "1.9e+12", "log10_rate_constant_per_s": {"rev-vdW-DF2": [0.2, 2.3, 3.8], "r²SCAN+rVV10": [0.0, 2.2, 3.7], "optB88-vdW": [0.3, 2.4, 3.9], "RPBE": [0.4, 2.5, 3.9], "range": [0.4, 0.3, 0.2], "range_without_RPBE": [0.3, 0.2, 0.2]}}, "from_the_gas": {"about": "Of an ideal gas that is trapped at every collision, and then either leaves or takes this step, on 15 sites a nm².", "collisions_per_site_and_s_at_10_Pa": [6900.0, 6300.0, 5800.0], "log10_chance_per_collision": {"rev-vdW-DF2": [-6.7, -6.1, -5.7], "r²SCAN+rVV10": [-7.9, -7.1, -6.5], "optB88-vdW": [-6.7, -6.1, -5.6], "RPBE": [-17.1, -14.7, -13.0], "range": [10.4, 8.6, 7.4], "range_without_RPBE": [1.2, 1.0, 0.9]}}}, "in_rev-vdW-DF2": {"apart": {"SiHCl3*": "no bond to the slab", "Cl*": "Cl to 1 Si and 1 Ti", "SiHCl2*": "Si to 1 Ti"}, "along_the_path": {"before": {"eV_against_the_top_on_the_structures_mesh": -0.56, "parting_Cl1–Si2_Å": 2.05, "bonded": "no bond to the slab"}, "top": {"eV_against_the_top_on_the_structures_mesh": 0.0, "parting_Cl1–Si2_Å": 2.25, "bonded": "Cl to 1 Ti; Si to 1 Si"}, "after": {"eV_against_the_top_on_the_structures_mesh": -0.46, "parting_Cl1–Si2_Å": 3.09, "bonded": "Cl to 1 Si and 1 Ti; Si to 2 Si and 1 Ti"}}, "at_the_top": {"bonds_to_the_slab_Å": {"Cl1–Ti(s)": [2.7], "Si2–Si(s)": [2.74]}, "own_bonds_Å": {"Cl1–Si2": 2.25, "Si2–H3": 1.5, "Si2–Cl4": 2.08, "Si2–Cl5": 2.1}, "bader_charge_e": -0.39, "bader_charges_e": {"Cl1": -0.69, "Si2": 2.37, "Cl4": -0.72, "Cl5": -0.73}, "work_function_eV": {"clean": 4.68, "with_it": 5.13}, "d_band_centre_of_the_bonded_atoms_when_clean_eV": 1.13, "largest_move_of_a_slab_atom_Å": 0.16, "wavenumbers_cm-1": "66i 27 41 46 69 136 154 171 225 266 423 507 671 801 1999", "structure_Å": "Cl1 0.00 0.00 1.76; Si2 -2.22 0.34 1.97; H3 -3.58 0.64 1.42; Cl4 -2.58 -1.13 3.39; Cl5 -1.94 2.18 2.95; Ti(s) -0.64 0.24 -0.86; Si(s) -2.30 -1.55 -0.01"}}, "notes": ["SiHCl3* is taken as it lands from the gas, with no full bond from its Si to the slab. A form with one may be much lower, and may be the one in which it lands on another face.", "In RPBE the reactant lies above the free molecule at this structure, so that method's rates here mean little."], "doubts": ["Some of these results are doubtful; see the notes after them."], "notes_on_the_results": {"doubts": ["SiHCl3* has a pose 0.34 eV lower in rev-vdW-DF2 that counts as broken, though its Si–H distance is only 2.05 Å, so its energy depends on where a bond is taken to end."]}, "run_times": ["a search for a fragment's poses with the learned potential PET-MAD (77 atoms): 491 s on 16 vCPUs (AMD EPYC).", "a search for a step's saddles with the learned potential PET-MAD (77 atoms): 993 s on 16 vCPUs (AMD EPYC).", "rev-vdW-DF2 search for a saddle and its ends in our DFT code, with the learned potential PET-MAD choosing the steps, 2 runs (77 atoms): 528 to 988 s each on 16 vCPUs (AMD EPYC).", "rev-vdW-DF2 relaxation of a slab in our DFT code (72 atoms): 25 s on 16 vCPUs (AMD EPYC).", "rev-vdW-DF2 single point on a slab in our DFT code, with a search for lower electronic states, 3 runs (72 to 77 atoms): 14 to 285 s each on 16 vCPUs (AMD EPYC).", "r²SCAN+rVV10 single point on a slab in our DFT code, with a search for lower electronic states, 2 runs (72 to 77 atoms): 85 to 169 s each on 16 vCPUs (AMD EPYC).", "optB88-vdW single point on a slab in our DFT code, with a search for lower electronic states, 2 runs (72 to 77 atoms): 27 to 45 s each on 16 vCPUs (AMD EPYC).", "RPBE single point on a slab in our DFT code, with a search for lower electronic states, 2 runs (72 to 77 atoms): 19 to 29 s each on 16 vCPUs (AMD EPYC).", "searches for saddles and their ends with a learned potential, and not DFT (77 atoms): 11 s on one shared H100.", "rev-vdW-DF2 force constants of an adsorbate by finite differences in our DFT code (77 atoms): 406 s on 16 vCPUs (AMD EPYC)."]}